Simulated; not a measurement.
{"formula": "Rb2TeI6", "space_group": "Fm-3m", "property": "relaxed structure and ground state", "method": {"name": "PBE", "program": "dft", "in_general": "The crystal is relaxed with density functional theory in a plane-wave PAW code, using PBE, a GGA functional, with spin. DFT starts from a learned potential's guess (PET-MAD or PET-OMat) where that lies near the starting structure, and from the starting structure too where the guess goes far. A few collinear magnetic orders are tried wherever a moment survives, and the relaxation keeps the starting symmetry unless such an order lowers it. All this is at 0 K, for perfectly ordered crystals, without zero-point energy, spin–orbit coupling, a Hubbard U or long-range dispersion forces.", "caveats": ["Spin–orbit coupling, which is left out, may narrow this gap. In our tests on 207 iodides, pooled over methods from PBE and r²SCAN to hybrids and G₀W₀, it took 0.2 eV off the gap in the median, and up to 0.5."]}, "values": {"volume_Å3_per_atom": 47.19, "density_g_per_cm3": 4.14, "formation_energy_eV_per_atom": -0.776, "band_gap_eV": 1.32, "least_direct_gap_eV": 1.66, "magnetic_order": "none"}, "structure": {"cell": {"a": 11.932}, "sites": [["Rb", "8c", 0.25, 0.25, 0.25], ["Te", "4a", 0, 0, 0], ["I", "24e", 0.2487, 0, 0]], "relaxed_in": "PBE", "starting_structure": "a calculated one from the Materials Cloud three-dimensional crystals database, as copied in the data set Massive Atomic Diversity", "before_relaxation": {"space_group": "Fm-3m", "cell": {"a": 11.494}, "sites": [["Rb", "8c", 0.25, 0.25, 0.25], ["Te", "4a", 0, 0, 0], ["I", "24e", 0.2546, 0, 0]]}}, "notes_on_the_results": {"notes": ["Relaxed Rb₂TeI₆: space group Fm-3m, 9 atoms in the primitive cell, 47.19 Å³ per atom, 4.14 g/cm³", "Neighbours: Rb has 12 I at 4.22 Å [RbI₁₂ cuboctahedron]. Te has 6 I at 2.97 Å [TeI₆ octahedron]. I has 1 Te at 2.97 Å and 4 Rb at 4.22 Å.", "Formation energy: −0.776 eV per atom, from bcc Rb (space group Im-3m), trigonal Te (space group P3_121) and solid I₂ (space group Cmce).", "Magnetism: no moments survive from a start with parallel spins.", "Band gap (PBE): 1.32 eV, indirect, from Γ to L. The least direct gap is 1.66 eV, at L. Spin–orbit coupling, which is left out, may narrow this gap. In our tests on 207 iodides, pooled over methods from PBE and r²SCAN to hybrids and G₀W₀, it took 0.2 eV off the gap in the median, and up to 0.5."]}, "run_times": {"this_calculation": ["PBE single point (9 atoms, 3×3×3 k-mesh, spin-polarised): 6 s on 4 vCPUs (AMD EPYC).", "PBE relaxation, 2 runs (9 atoms): 9 s (3×3×3 k-mesh, 6 steps) and 9 s (5×5×5 k-mesh, 2 steps) on 4 vCPUs (AMD EPYC).", "PBE single point with band energies, 2 runs (9 atoms, 3×3×3 k-mesh): 6 s (bands at 13 k-points) and 7 s (bands at 22 k-points) on 4 vCPUs (AMD EPYC).", "Together these used 2.5 vCPU-minutes."]}}